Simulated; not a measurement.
{"formula": "Al2BiAs", "space_group": "I-42d", "property": "Pockels effect", "method": {"name": "r²SCAN perturbation theory for χ⁽²⁾, the Raman tensors and the Born charges, and r²SCAN+rVV10 finite displacements for the vibrations at Γ, in a clamped cell at 0 K and at low optical frequency", "program": "The DFT code, with our own scripts for combining those by Veithen, Gonze and Ghosez's formula", "known_error": "In our tests on three crystals whose gaps in r²SCAN are under 1.5 eV, CdSe's r was 0.9 times the measured one, GaAs's 1.4 times, and CuCl's had the wrong sign."}, "notes": ["r is in Voigt's notation, with x, y and z along a, b and c. Symmetry gives the entries that aren't listed, and all change sign in the inverted crystal.", "Each largest value is over all polarisations of the light and directions of the field. The field's sense, which isn't given, is the one that makes r positive, and its parts' signs follow that.", "A field E changes the refractive index n by −n³rE/2.", "If spin–orbit coupling, which this response leaves out, makes the real gap narrower than r²SCAN's is without it, the electrons' response is probably larger.", "The tests that give the known error had no compound of Bi.", "The remaining notes are on the crystal's structure and ground state.", "Without spin–orbit coupling, the gap in r²SCAN+rVV10 of a compound of Pb, Bi or Po can be far wider than the real one, as it is in PbTe and Bi₂Te₃.", "With spin–orbit coupling a gap in r²SCAN+rVV10 is usually too narrow, so it needn't be nearer the real one than the gap without."], "values": {"largest_r_pm_per_V": 1.41, "largest_n3r_pm_per_V": 51.7, "largest_n3r_over_the_permittivity_along_the_field_pm_per_V": 3.99, "of_the_largest_r": {"light_polarised": "at θ = 52° from z and φ = 45° from x", "field": "at θ = 60° from z and φ = 45° from x", "electrons_part_pm_per_V": 2.27, "ions_part_pm_per_V": -0.86, "clamped_permittivity_along_the_field": 13.0, "vibrations_that_give_most": [{"frequency_cm-1": 336, "part_pm_per_V": -0.34, "kinetic_energy": "74% on Al and 25% on As"}, {"frequency_cm-1": 307, "part_pm_per_V": -0.26, "kinetic_energy": "78% on Al and 18% on As"}, {"frequency_cm-1": 291, "part_pm_per_V": -0.14, "kinetic_energy": "92% on Al"}]}, "r_pm_per_V": {"r41": 1.26, "r63": 1.13}, "electrons_parts_pm_per_V": {"r41": 1.97, "r63": 1.99}, "ions_parts_pm_per_V": {"r41": -0.71, "r63": -0.86}, "refractive_indices_for_light_polarised": {"across c": 3.32, "along c": 3.335}}, "structure": {"cell": {"a": 6.004, "c": 11.914}, "sites": [["Al", "8d", 0.2852, 0.25, 0.125], ["Bi", "4a", 0, 0, 0], ["As", "4b", 0, 0, 0.5]], "relaxed_in": "r²SCAN+rVV10", "starting_structure": "a calculated one from the Alexandria database"}, "ground_state": {"method": "r²SCAN+rVV10", "program": "dft", "energy_above_hull_meV_per_atom": 44, "magnetic_order": "none"}, "notes_on_the_results": {"notes": ["The electrons' response keeps r²SCAN's own gap, which is about 1.2 eV on its k-mesh, though a mesh can miss the band edges. The cell is clamped, as above its acoustic resonances, so the part that a piezoelectric strain adds is left out.", "The product n³r is largest for about the same light and field as r.", "The ratio of n³r to the clamped permittivity along the field is largest for about the same light and field as r."]}, "run_times": {"this_property": ["r²SCAN DFPT Raman tensors and χ⁽²⁾ with their ground state (8 atoms, 4×4×4 k-mesh, 8×8×8 k-mesh for the density and further k-points of its own for the field's response): 12 min on 16 vCPUs (AMD EPYC).", "r²SCAN+rVV10 finite-difference Γ-point phonons with their ground state (8 atoms, 5×5×5 k-mesh): 42 s on 16 vCPUs (AMD EPYC).", "r²SCAN DFPT permittivity and Born charges with their ground state (8 atoms, 5×5×5 k-mesh, 9×9×9 k-mesh for the density and further k-points of its own for the field's response): 74 s on 16 vCPUs (AMD EPYC).", "Together these used 3.8 vCPU-hours."]}}